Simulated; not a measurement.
{"formula": "Ag2NiScF7", "space_group": "Imm2", "property": "band gap", "method": {"name": "HSE06, without phonons or spin–orbit coupling", "program": "dft", "known_error": "In our tests on 44 magnetic insulators of 3d metals, HSE06 missed the measured gap, mostly an edge of absorption, by 0.7 eV on average, and was usually too wide."}, "notes": ["Excitations within a partly filled d shell can absorb light far below this gap.", "Coordinates of k are in the reciprocal axes of the conventional cell.", "The remaining notes are on the crystal's structure and ground state.", "r²SCAN+U can choose the wrong magnetic order, or give one to a crystal that really has none."], "values": {"band_gap_eV": 4.0, "gap_type": "indirect", "valence_top_at": "zone-boundary point k = (0.5, 0, 0.5)", "conduction_bottom_at": "Γ", "least_direct_gap_eV": 4.07, "least_direct_gap_at": "Γ", "sizes_of_the_largest_moments_within_atomic_spheres_μB": {"Ni": 1.76}}, "structure": {"cell": {"a": 7.432, "b": 10.525, "c": 7.778}, "sites": [["Ag", "4c", 0.2421, 0, 0], ["Ag", "4d", 0, 0.2658, 0.2105], ["Ni", "4c", 0.2481, 0, 0.4618], ["Sc", "4d", 0, 0.2481, 0.7148], ["F", "2a", 0, 0, 0.371], ["F", "2b", 0, 0.5, 0.0482], ["F", "4d", 0, 0.1545, 0.944], ["F", "4d", 0, 0.3487, 0.4907], ["F", "8e", 0.1978, 0.1325, 0.6392], ["F", "8e", 0.1999, 0.3666, 0.7848]], "relaxed_in": "r²SCAN+U (U = 2.4 eV on Ni)", "starting_structure": "a calculated one from the Materials Cloud three-dimensional crystals database, as copied in the data set Massive Atomic Diversity"}, "ground_state": {"method": "r²SCAN+U", "program": "dft", "energy_above_hull_meV_per_atom": 14, "band_gap_eV": 2.44, "magnetic_order": "antiferromagnetic"}, "run_times": {"this_property": ["HSE06 single point with band energies (22 atoms, 3×3×3 k-mesh, bands at 1 k-point, spin-polarised): 96 s on 16 vCPUs (AMD EPYC)."]}}